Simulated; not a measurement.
{"subject": "Diffusion of one Bi adatom at an A step (with a square microfacet) of Os(0001)", "series": ["Adatoms at an A step (with a square microfacet) of Os(0001), in which the adatom changes", "Bi adatoms at an A step (with a square microfacet) of metals' close-packed faces, in which the substrate's metal changes"], "substrate": "The cell has Os₁₀₈ and one adatom, in 8.19 × 19.40 Å at 90°, and is 24.6 Å high. It was cut from the hcp crystal (a = 2.731 Å in r²SCAN+rVV10, and r²SCAN+rVV10's c/a of 1.578), with close-packed rows along x, and its lowest 54 atoms are held. The slab is the vicinal (1 0 -1 8) face, whose straight steps have no kinks and lie only four or five rows apart. The clean slab was relaxed in each semilocal method, also from one random shake, which found nothing lower by over 0.02 eV. No other reconstruction was tried, whatever the real face does.", "method": {"r²SCAN+rVV10": "Plane-wave PAW in the DFT code, with a cutoff of 570 eV (the middle of a smooth one), 4 × 2 k-points shifted off Γ, Gaussian smearing of 0.15 eV extrapolated to zero, and a dipole correction. Sites and saddles were run without spin, unless a test of each found a lower magnetic state. Each site and saddle is converged to 0.03 eV/Å on DFT's own forces, and each saddle's DFT curvature along its path is negative or nearly zero, unless a doubt says otherwise. Forces had an SCF tolerance of 1e-6 eV an atom, which is looser than the default. Each energy had the default, and the program's search for lower electronic states.", "PBEsol": "Converged in the same way at its own lattice constant (-0.1%), with a cutoff of 420 eV. Its points began at r²SCAN+rVV10's, and it had no search of its own for other sites or paths.", "RPBE": "Converged in the same way at its own lattice constant (+1.2%), with a cutoff of 420 eV. Its points began at r²SCAN+rVV10's, and it had no search of its own for other sites or paths.", "search": "The learned potential PET-MAD-S v1.6.0, corrected to this case's 36 r²SCAN+rVV10 points, proposed the structures. From 18 unlike places it found 7 sites and traced 3 paths between sites, and 3 exchanges with one surface atom, of which DFT followed the lowest if it came within about 0.6 eV of the hops. Every energy here is DFT's, but which sites a saddle joins, and the stability of each point in other directions, rest on that corrected potential. An exchange that DFT didn't follow can still end far below the adatom's lowest site.", "left_out": "The energies have no zero-point or thermal part, and no spin–orbit coupling. The cell is neutral, and the surface has no defects but those named."}, "known_errors": ["Against 5 measured barriers along steps, r²SCAN+rVV10's median error is 35% (0.27 eV), and against 10 measured Ehrlich–Schwoebel barriers it is 0.15 eV (120% of their mean size), with 0.68 eV the worst. PBEsol's are 39% and 136%, and RPBE's 30% and 98%. Always guessing the median measured value would err by 18% and 0.05 eV (44%), so both miss our marks. It was noticed afterwards that one measured descent probably counts from a trap at the step's brink. Counted so, r²SCAN+rVV10's median error falls to 0.10 eV (85%), which still misses. Real steps have kinks, at which descent can be easier. On flat faces, mostly of metals, r²SCAN+rVV10's barriers have a median error of 26% against 87 measurements, which misses our mark of 20%.", "Against 26 measured adsorption energies of metal atoms, nearly all on metals, r²SCAN+rVV10's median error is 26% (0.53 eV; always guessing the measured median gives 15%), and it binds too strongly in 21. That misses our mark of 10%.", "A harder search from other starts, begun on another potential, was made for 7 random cases of this sort (1 slower one had not ended, and may do worse). It changed none of 27 barriers by over 0.03 eV, and 1 more had a value in only one of the searches. Rearranged structures are only met by chance, and it met one over 0.1 eV below the usual search's lowest in none of those cases.", "In 4 random cases at steps, one more layer with a finer k-mesh and more vacuum changed barriers by a mean of 0.02 eV (4% of their mean size) and at most 0.05 eV, and adsorption energies by a mean of 0.01 eV (1% or less of their mean size) and at most 0.01 eV. It changed one case's Ehrlich–Schwoebel barriers by more, from +0.09 to -0.06 eV by a hop, and from -0.07 to -0.16 by exchange. Wider terraces weren't tried. "], "meanings": "An adsorption energy is from the clean slab and the free atom, and is negative where the atom binds. The terrace's hop runs along the step, between the first and second rows behind the edge's own. A barrier for descending counts from the lowest site at the brink, or from the terrace's if the brink has none. An Ehrlich–Schwoebel barrier is the descent's saddle less that of the terrace's hop. In an exchange the adatom takes the place of an atom of the edge, and pushes it out to the step's foot. Exchange on the terrace and along the foot isn't covered, though on some (100) faces it is the terrace's easier move.", "energies_eV": {"barrier for hopping on the terrace": {"r²SCAN+rVV10": 0.181, "PBEsol": 0.17, "RPBE": 0.157}, "barrier for hopping along the step's foot": {"r²SCAN+rVV10": 0.588, "PBEsol": 0.575, "RPBE": 0.529}, "barrier for descending by a hop": {"r²SCAN+rVV10": 0.158, "PBEsol": 0.178, "RPBE": 0.102}, "adsorption energy at the step's foot": {"r²SCAN+rVV10": -5.378, "PBEsol": -5.62, "RPBE": -4.501}}, "agreement_between_methods": ["The barrier for hopping along the step's foot spans 0.059 eV among these 3 methods, or 10% of their mean size.", "The adsorption energy at the step's foot spans 1.119 eV among these 3 methods, or 22% of their mean size.", "They agree on the sign of each energy that more than one of them gives."], "rates_per_second": {"about": "At 25, 100, 250 and 400 °C, for crossing one copy of that saddle from the site that its barrier counts from, by transition-state theory with no tunnelling or recrossing. Every method takes r²SCAN+rVV10's prefactors, which treat the adatom alone, on a held slab, as a quantum harmonic oscillator. The prefactors haven't been checked against measurements, and an error of 0.1 eV in a barrier changes a rate 49-fold at 25 °C and 5.6-fold at 400 °C.", "hopping on the terrace": {"prefactor": "1.2e12, 1.2e12, 1.2e12, 1.2e12 (from vibrations of 1.6, 1.7 and 4.0 THz at the site, and 2.1 and 4.1 THz across the saddle)", "note": "The barrier is under 3 kT from 400 °C in PBEsol and RPBE. The motion is then no longer by separate hops, and the rate is only a scale.", "r²SCAN+rVV10": "1.1e9, 4.5e9, 2.2e10, 5.5e10", "PBEsol": "1.7e9, 6.3e9, 2.9e10, 6.6e10", "RPBE": "2.8e9, 9.4e9, 3.8e10, 8.3e10", "fastest_over_slowest": "2.5, 2.1, 1.7, 1.5"}, "hopping along the step's foot": {"prefactor": "2.4e12, 2.4e12, 2.4e12, 2.4e12 (from vibrations of 1.8, 2.2 and 3.4 THz at the site, and 1.5 and 3.6 THz across the saddle)", "r²SCAN+rVV10": "2.8e2, 2.7e4, 5.2e6, 9.5e7", "PBEsol": "4.6e2, 4.1e4, 6.9e6, 1.2e8", "RPBE": "2.7e3, 1.7e5, 1.9e7, 2.6e8", "fastest_over_slowest": "9.9, 6.3, 3.7, 2.8"}, "descending by a hop": {"prefactor": "1.0e12, 1.0e12, 1.0e12, 1.0e12 (from vibrations of 1.4, 1.5 and 4.0 THz at the site, and 1.9 and 4.1 THz across the saddle)", "note": "The barrier is under 3 kT from 250 °C in RPBE, and from 400 °C in r²SCAN+rVV10. The motion is then no longer by separate hops, and the rate is only a scale.", "r²SCAN+rVV10": "2.2e9, 7.7e9, 3.2e10, 6.9e10", "PBEsol": "1.0e9, 4.1e9, 2.0e10, 4.9e10", "RPBE": "2.0e10, 4.4e10, 1.1e11, 1.8e11", "fastest_over_slowest": "19, 11, 5.4, 3.7"}}, "sites_and_saddles_in_r²SCAN+rVV10": {"terrace site": {"nearest_neighbours_A": "3 Os at 2.77", "distance_beyond_the_edge's_row_A": -3.0, "height_over_the_edge's_row_A": 2.28, "most_displaced_atom_of_the_slab": "Os, by 0.09 Å", "adatom's_Bader_charge_e": 0.35, "adatom's_Hirshfeld_moment_muB": 0.0, "cell's_moment_muB": 1.34, "change_in_the_work_function_eV": -0.27, "atoms_around_the_adatom_A": "Bi 0.00 0.00 0.00; Os -1.42 1.29 -2.00; Os 1.42 1.29 -2.00; Os 0.00 -1.13 -2.53; Os 0.00 3.52 -1.57; Os -2.75 -1.08 -2.56; Os 2.75 -1.08 -2.56"}, "saddle on the terrace": {"energy_over_the_terrace_site_eV": 0.181, "nearest_neighbours_A": "1 Os at 2.69, 1 Os at 2.71", "distance_beyond_the_edge's_row_A": -3.44, "height_over_the_edge's_row_A": 2.32, "most_displaced_atom_of_the_slab": "Os, by 0.07 Å", "adatom's_Bader_charge_e": 0.35, "adatom's_Hirshfeld_moment_muB": 0.01, "cell's_moment_muB": 1.4, "change_in_the_work_function_eV": -0.27, "adatom's_rough_share_of_the_motion_along_the_path": 0.97, "atoms_around_the_adatom_A": "Bi 0.00 0.00 0.00; Os 0.72 -0.67 -2.50; Os -0.71 1.75 -1.95; Os -2.02 -0.63 -2.47; Os 2.06 1.71 -1.95; Os -0.66 -2.92 -3.02; Os 0.71 3.93 -1.52"}, "site at the brink": {"energy_over_the_terrace_site_eV": -0.032, "nearest_neighbours_A": "3 Os at 2.78", "distance_beyond_the_edge's_row_A": -0.62, "height_over_the_edge's_row_A": 2.29, "most_displaced_atom_of_the_slab": "Os, by 0.08 Å", "adatom's_Bader_charge_e": 0.26, "adatom's_Hirshfeld_moment_muB": 0.0, "change_in_the_work_function_eV": -0.17, "atoms_around_the_adatom_A": "Bi 0.00 0.00 0.00; Os 0.00 -1.08 -2.56; Os 1.40 1.19 -2.09; Os -1.40 1.19 -2.09; Os 2.75 -1.05 -2.58; Os -2.75 -1.05 -2.58"}, "saddle of the descent by a hop": {"energy_over_the_terrace_site_eV": 0.126, "nearest_neighbours_A": "2 Os at 2.67", "distance_beyond_the_edge's_row_A": 0.45, "height_over_the_edge's_row_A": 2.28, "most_displaced_atom_of_the_slab": "Os, by 0.05 Å", "adatom's_Bader_charge_e": 0.25, "adatom's_Hirshfeld_moment_muB": 0.0, "change_in_the_work_function_eV": -0.2, "adatom's_rough_share_of_the_motion_along_the_path": 0.98, "atoms_around_the_adatom_A": "Bi 0.00 0.00 0.00; Os 1.38 0.07 -2.29; Os -1.39 0.07 -2.29; Os 0.00 -2.10 -2.80; Os 2.74 -2.09 -2.81; Os -2.74 -2.09 -2.81; Os 0.00 -0.10 -4.47"}, "site at the step's foot": {"nearest_neighbours_A": "2 Os at 2.88, 2 Os at 2.92, 1 Os at 2.95", "distance_beyond_the_edge's_row_A": 2.49, "height_over_the_edge's_row_A": 0.39, "most_displaced_atom_of_the_slab": "Os, by 0.04 Å", "adatom's_Bader_charge_e": 0.32, "adatom's_Hirshfeld_moment_muB": 0.0, "change_in_the_work_function_eV": -0.12, "atoms_around_the_adatom_A": "Bi 0.00 0.00 0.00; Os 1.38 -2.36 -0.91; Os -1.38 -2.35 -0.91; Os 1.39 -0.18 -2.56; Os -1.39 -0.18 -2.56; Os 0.00 2.10 -2.06; Os 0.00 -2.52 -3.08; Os 2.75 2.10 -2.10; Os -2.75 2.10 -2.10"}, "saddle along the step's foot": {"energy_over_the_terrace_site_eV": -0.621, "nearest_neighbours_A": "1 Os at 2.74, 1 Os at 2.92, 1 Os at 2.96, 1 Os at 3.01", "distance_beyond_the_edge's_row_A": 2.97, "height_over_the_edge's_row_A": 0.3, "most_displaced_atom_of_the_slab": "Os, by 0.09 Å", "adatom's_Bader_charge_e": 0.35, "adatom's_Hirshfeld_moment_muB": 0.0, "change_in_the_work_function_eV": -0.13, "adatom's_rough_share_of_the_motion_along_the_path": 0.99, "atoms_around_the_adatom_A": "Bi 0.00 0.00 0.00; Os 0.11 -0.69 -2.65; Os -1.27 1.59 -2.09; Os 0.11 -2.81 -0.94; Os 1.48 1.58 -2.09; Os -2.64 -0.67 -2.57; Os 2.86 -0.67 -2.57; Os -2.63 -2.83 -0.94; Os 2.85 -2.83 -0.94"}}, "clean_surface": {"work_function_eV": {"r²SCAN+rVV10": 5.12, "PBEsol": 5.11, "RPBE": 4.85}}, "free_atom": {"moment_muB": {"r²SCAN+rVV10": 3.0, "PBEsol": 3.0, "RPBE": 3.0}}, "run_times": ["r²SCAN+rVV10 relaxation of a bulk metal in the DFT code (2 atoms): 18 s on 8 vCPUs (AMD EPYC).", "r²SCAN+rVV10 relaxation of a clean slab (108 atoms): 120 s on one H100.", "search for sites and paths on the learned potential PET-MAD-S v1.6.0 (109 atoms): 566 s on 8 vCPUs (AMD EPYC).", "r²SCAN+rVV10 single points that steer the search in the DFT code, 3 runs (109 atoms): 19 to 30 s each on one H100.", "search for sites and paths on the learned potential PET-MAD-S v1.6.0, corrected to the DFT points so far, 3 runs (109 atoms): 170 to 601 s each on 8 vCPUs (AMD EPYC, Intel Xeon).", "r²SCAN+rVV10 points that settle a minimum, and its search for lower states, in the DFT code, 5 runs (109 atoms): 106 to 222 s each on one H100.", "r²SCAN+rVV10 points that settle a saddle, and its search for lower states, in the DFT code, 3 runs (109 atoms): 109 to 214 s each on one H100.", "r²SCAN+rVV10 single point of a clean slab, with the search for lower states, in the DFT code (108 atoms): 113 s on one H100.", "r²SCAN+rVV10 states of a free atom in the DFT code (1 atoms): 66 s on 8 vCPUs (AMD EPYC).", "r²SCAN+rVV10 single points for the adatom's vibrations in the DFT code, 6 runs (109 atoms): 37 to 79 s each on one H100.", "PBEsol relaxation of a bulk metal in the DFT code (2 atoms): 9 s on 8 vCPUs (AMD EPYC).", "PBEsol relaxation of a clean slab, 2 runs (108 atoms): 11 to 28 s each on one H100.", "PBEsol single point of a clean slab, with the search for lower states, in the DFT code (108 atoms): 26 s on one H100.", "PBEsol states of a free atom in the DFT code (1 atoms): 13 s on 8 vCPUs (AMD EPYC).", "PBEsol points that settle a minimum, and its search for lower states, in the DFT code, 4 runs (109 atoms): 32 to 46 s each on one H100.", "PBEsol points that settle a saddle, and its search for lower states, in the DFT code, 3 runs (109 atoms): 36 to 42 s each on one H100.", "RPBE relaxation of a bulk metal in the DFT code (2 atoms): 9 s on 8 vCPUs (AMD EPYC).", "RPBE relaxation of a clean slab, 2 runs (108 atoms): 13 to 44 s each on one H100.", "RPBE single point of a clean slab, with the search for lower states, in the DFT code (108 atoms): 28 s on one H100.", "RPBE states of a free atom in the DFT code (1 atoms): 14 s on 8 vCPUs (AMD EPYC).", "RPBE points that settle a minimum, and its search for lower states, in the DFT code, 4 runs (109 atoms): 34 to 52 s each on one H100.", "RPBE points that settle a saddle, and its search for lower states, in the DFT code, 3 runs (109 atoms): 40 to 94 s each on one H100."]}